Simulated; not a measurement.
{"formula": "Zr2Co3", "space_group": "Fdd2", "property": "altermagnetism and spin splitting", "method": {"name": "r²SCAN", "program": "dft", "known_error": "Its classing of a given order agreed with a second analysis for all 137 antiferromagnets in our tests, so it is as sure as the calculated order and structure."}, "notes": ["The remaining notes are on the crystal's structure and ground state.", "r²SCAN puts the magnetic metals Cr, Fe and Co too low in energy beside many of their compounds, so one that has been made can seem unstable, most of all where that element is among its competing phases.", "r²SCAN can give a metal moments that are too large, or that the real one lacks, and can choose the wrong order."], "caution": "The crystal's structure or ground state is in some doubt; see the notes after the results.", "values": {"is_altermagnet": false, "largest_spin_moment_within_a_sphere_μB": 1.77, "best_other_order_less_best_altermagnet_meV_per_magnetic_atom": -41}, "structure": {"cell": {"a": 9.101, "b": 13.312, "c": 5.035}, "sites": [["Zr", "16b", 0.0852, 0.2005, 0], ["Co", "8a", 0, 0, 0.2226], ["Co", "16b", 0.0761, 0.1283, 0.5085]], "relaxed_in": "r²SCAN", "starting_structure": "a calculated one from the Alexandria database"}, "ground_state": {"method": "r²SCAN", "program": "dft", "energy_above_hull_meV_per_atom": 120, "magnetic_order": "antiferromagnetic"}, "notes_on_the_results": {"notes": ["In the calculated order, spins are parallel out to 2.27 Å, and opposed in 1/4 of the Co1–Co2 pairs at 2.34 Å and in 1/4 of the Co2–Co2 pairs at 2.60 Å. An element's sites are numbered as they come in the structure. The real crystal's pattern can be another.", "It isn't an altermagnet, since a translation takes one spin's atoms to the other's, which makes the two spins' bands the same at every k-point. Of the orders that were searched, the best altermagnet lies 41 meV per Co higher. That compares the best order of each sort on the structure and k-points of the search's rougher runs, and so leaves out what each gains by relaxing.", "The remaining notes are on the crystal's structure and ground state.", "A non-collinear magnetic order, of which none was calculated, is likely to be lower.", "In its magnetic order, a distortion strains the crystal by up to 0.5% and shifts atoms by up to 0.05 Å, which is averaged out in the structure that is given."]}}